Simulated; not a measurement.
{"formula": "K2NaCo(CN)6", "space_group": "P2_1/c", "property": "infrared spectrum", "method": {"name": "r²SCAN, from the harmonic vibrations at Γ and the Born charges", "program": "dft", "known_error": "In our tests of r²SCAN on 200 measured infrared and Raman lines of 41 crystals, half of the frequencies were within 1.6% and nine in ten within 7%, soft ones worst, but no intensity was compared with a measurement."}, "notes": ["By symmetry, the optical modes are 21Ag + 21Bg, seen in Raman spectra alone; and 26Au + 25Bu, seen in infrared spectra alone.", "Only a few kinds of bond are examined in naming a mode's motion, so it may also stretch others.", "The lines are at their harmonic, transverse frequencies. Stability away from Γ wasn't calculated. Intensities are areas, averaged over directions and for a mole of the formula as it's written. A relative one has the largest as 100, and is null where symmetry forbids the line. Brackets give the direction of the field that is absorbed. Only the main shares of the kinetic energy are given.", "The remaining notes are on the crystal's structure and ground state.", "The gap in r²SCAN is typically 20 to 30% too narrow, by our tests.", "r²SCAN puts the magnetic metals Cr, Fe and Co too low in energy beside many of their compounds, so this crystal's energy above the hull may be too high."], "caution": "Some of these results are doubtful; see the notes after them.", "values": {"infrared_active_lines": 51, "strongest_line_cm-1": 2176, "its_intensity_km_per_mol": 334, "total_intensity_km_per_mol": 1960, "highest_polar_longitudinal_frequency_cm-1": 2184, "lines": [{"frequency_cm-1": 40, "symmetry": "Au (∥ b)", "relative_intensity": 0, "raman_active": false, "kinetic_energy": "N 28%, K 28%, C 22%"}, {"frequency_cm-1": 52, "symmetry": "Bu (⊥ b)", "relative_intensity": 9, "raman_active": false, "kinetic_energy": "N 30%, C 24%, Co 22%"}, {"frequency_cm-1": 58, "symmetry": "Ag", "relative_intensity": null, "raman_active": true, "kinetic_energy": "K 48%, N 41%"}, {"frequency_cm-1": 66, "symmetry": "Bg", "relative_intensity": null, "raman_active": true, "kinetic_energy": "N 48%, K 41%"}, {"frequency_cm-1": 70, "symmetry": "Au (∥ b)", "relative_intensity": 2, "raman_active": false, "kinetic_energy": "K 76%"}, {"frequency_cm-1": 71, "symmetry": "Bg", "relative_intensity": null, "raman_active": true, "kinetic_energy": "K 62%, N 29%"}, {"frequency_cm-1": 75, "symmetry": "Ag", "relative_intensity": null, "raman_active": true, "kinetic_energy": "K 60%, N 30%"}, {"frequency_cm-1": 79, "symmetry": "Au (∥ b)", "relative_intensity": 0, "raman_active": false, "kinetic_energy": "Co 36%, C 30%, N 19%"}, {"frequency_cm-1": 80, "symmetry": "Ag", "relative_intensity": null, "raman_active": true, "kinetic_energy": "K 73%, N 21%"}, {"frequency_cm-1": 84, "symmetry": "Bu (⊥ b)", "relative_intensity": 13, "raman_active": false, "kinetic_energy": "K 52%, N 19%"}, {"frequency_cm-1": 92, "symmetry": "Bg", "relative_intensity": null, "raman_active": true, "kinetic_energy": "N 62%, C 20%, K 18%", "motion": "shifts CN groups"}, {"frequency_cm-1": 92, "symmetry": "Bu (⊥ b)", "relative_intensity": 2, "raman_active": false, "kinetic_energy": "K 38%, N 31%, Na 17%"}, {"frequency_cm-1": 93, "symmetry": "Au (∥ b)", "relative_intensity": 2, "raman_active": false, "kinetic_energy": "K 53%, N 17%"}, {"frequency_cm-1": 95, "symmetry": "Bu (⊥ b)", "relative_intensity": 16, "raman_active": false, "kinetic_energy": "K 66%, N 16%"}, {"frequency_cm-1": 101, "symmetry": "Bg", "relative_intensity": null, "raman_active": true, "kinetic_energy": "K 60%, N 30%"}, {"frequency_cm-1": 108, "symmetry": "Au (∥ b)", "relative_intensity": 5, "raman_active": false, "kinetic_energy": "N 50%, K 21%"}, {"frequency_cm-1": 112, "symmetry": "Ag", "relative_intensity": null, "raman_active": true, "kinetic_energy": "K 69%, N 24%"}, {"frequency_cm-1": 112, "symmetry": "Au (∥ b)", "relative_intensity": 7, "raman_active": false, "kinetic_energy": "N 51%, K 24%, Na 17%"}, {"frequency_cm-1": 116, "symmetry": "Bg", "relative_intensity": null, "raman_active": true, "kinetic_energy": "K 71%, N 22%"}, {"frequency_cm-1": 116, "symmetry": "Ag", "relative_intensity": null, "raman_active": true, "kinetic_energy": "N 65%, K 20%, C 15%", "motion": "shifts CN groups"}, {"frequency_cm-1": 120, "symmetry": "Au (∥ b)", "relative_intensity": 2, "raman_active": false, "kinetic_energy": "N 41%, K 26%, Na 17%"}, {"frequency_cm-1": 122, "symmetry": "Bu (⊥ b)", "relative_intensity": 0, "raman_active": false, "kinetic_energy": "N 55%, K 23%"}, {"frequency_cm-1": 123, "symmetry": "Ag", "relative_intensity": null, "raman_active": true, "kinetic_energy": "N 71%, C 20%", "motion": "shifts CN groups"}, {"frequency_cm-1": 131, "symmetry": "Bu (⊥ b)", "relative_intensity": 1, "raman_active": false, "kinetic_energy": "N 64%", "motion": "shifts CN groups"}, {"frequency_cm-1": 132, "symmetry": "Au (∥ b)", "relative_intensity": 0, "raman_active": false, "kinetic_energy": "N 77%", "motion": "shifts CN groups"}, {"frequency_cm-1": 134, "symmetry": "Bg", "relative_intensity": null, "raman_active": true, "kinetic_energy": "N 60%, K 21%, C 19%", "motion": "shifts CN groups"}, {"frequency_cm-1": 144, "symmetry": "Au (∥ b)", "relative_intensity": 0, "raman_active": false, "kinetic_energy": "N 61%"}, {"frequency_cm-1": 148, "symmetry": "Bu (⊥ b)", "relative_intensity": 18, "raman_active": false, "kinetic_energy": "N 60%, Na 24%"}, {"frequency_cm-1": 151, "symmetry": "Bu (⊥ b)", "relative_intensity": 15, "raman_active": false, "kinetic_energy": "N 37%, Na 35%"}, {"frequency_cm-1": 154, "symmetry": "Bu (⊥ b)", "relative_intensity": 3, "raman_active": false, "kinetic_energy": "N 52%, Na 28%"}, {"frequency_cm-1": 156, "symmetry": "Au (∥ b)", "relative_intensity": 3, "raman_active": false, "kinetic_energy": "N 36%, Na 29%, K 28%"}, {"frequency_cm-1": 165, "symmetry": "Ag", "relative_intensity": null, "raman_active": true, "kinetic_energy": "N 73%, C 17%", "motion": "shifts CN groups"}, {"frequency_cm-1": 170, "symmetry": "Bg", "relative_intensity": null, "raman_active": true, "kinetic_energy": "N 81%", "motion": "shifts CN groups"}, {"frequency_cm-1": 170, "symmetry": "Ag", "relative_intensity": null, "raman_active": true, "kinetic_energy": "N 87%", "motion": "shifts CN groups"}, {"frequency_cm-1": 173, "symmetry": "Ag", "relative_intensity": null, "raman_active": true, "kinetic_energy": "N 77%, C 15%", "motion": "shifts CN groups"}, {"frequency_cm-1": 180, "symmetry": "Au (∥ b)", "relative_intensity": 28, "raman_active": false, "kinetic_energy": "N 67%, Na 22%", "motion": "shifts CN groups"}, {"frequency_cm-1": 181, "symmetry": "Bg", "relative_intensity": null, "raman_active": true, "kinetic_energy": "N 81%", "motion": "shifts CN groups"}, {"frequency_cm-1": 185, "symmetry": "Bu (⊥ b)", "relative_intensity": 2, "raman_active": false, "kinetic_energy": "N 67%", "motion": "shifts CN groups"}, {"frequency_cm-1": 191, "symmetry": "Bg", "relative_intensity": null, "raman_active": true, "kinetic_energy": "N 80%", "motion": "shifts CN groups"}, {"frequency_cm-1": 192, "symmetry": "Au (∥ b)", "relative_intensity": 5, "raman_active": false, "kinetic_energy": "Na 56%, N 35%"}, {"frequency_cm-1": 196, "symmetry": "Bu (⊥ b)", "relative_intensity": 28, "raman_active": false, "kinetic_energy": "N 45%, Na 42%"}, {"frequency_cm-1": 200, "symmetry": "Bu (⊥ b)", "relative_intensity": 25, "raman_active": false, "kinetic_energy": "Na 51%, N 41%"}, {"frequency_cm-1": 209, "symmetry": "Au (∥ b)", "relative_intensity": 15, "raman_active": false, "kinetic_energy": "Na 55%, N 34%"}, {"frequency_cm-1": 210, "symmetry": "Bu (⊥ b)", "relative_intensity": 0, "raman_active": false, "kinetic_energy": "Na 60%, N 30%"}, {"frequency_cm-1": 215, "symmetry": "Au (∥ b)", "relative_intensity": 0, "raman_active": false, "kinetic_energy": "Na 48%, N 43%"}, {"frequency_cm-1": 346, "symmetry": "Bg", "relative_intensity": null, "raman_active": true, "kinetic_energy": "C 71%, N 29%", "motion": "turns CN groups"}, {"frequency_cm-1": 347, "symmetry": "Ag", "relative_intensity": null, "raman_active": true, "kinetic_energy": "C 71%, N 29%", "motion": "turns CN groups"}, {"frequency_cm-1": 351, "symmetry": "Ag", "relative_intensity": null, "raman_active": true, "kinetic_energy": "C 74%, N 26%", "motion": "turns CN groups"}, {"frequency_cm-1": 353, "symmetry": "Bg", "relative_intensity": null, "raman_active": true, "kinetic_energy": "C 73%, N 27%", "motion": "turns CN groups"}, {"frequency_cm-1": 355, "symmetry": "Bg", "relative_intensity": null, "raman_active": true, "kinetic_energy": "C 75%, N 25%", "motion": "turns CN groups"}, {"frequency_cm-1": 357, "symmetry": "Ag", "relative_intensity": null, "raman_active": true, "kinetic_energy": "C 72%, N 28%", "motion": "turns CN groups"}, {"frequency_cm-1": 427, "symmetry": "Ag", "relative_intensity": null, "raman_active": true, "kinetic_energy": "N 57%, C 43%", "motion": "shifts CN groups"}, {"frequency_cm-1": 427, "symmetry": "Bg", "relative_intensity": null, "raman_active": true, "kinetic_energy": "N 57%, C 43%", "motion": "shifts CN groups"}, {"frequency_cm-1": 427, "symmetry": "Bg", "relative_intensity": null, "raman_active": true, "kinetic_energy": "N 57%, C 43%", "motion": "shifts CN groups"}, {"frequency_cm-1": 428, "symmetry": "Ag", "relative_intensity": null, "raman_active": true, "kinetic_energy": "N 57%, C 43%", "motion": "shifts CN groups"}, {"frequency_cm-1": 429, "symmetry": "Bg", "relative_intensity": null, "raman_active": true, "kinetic_energy": "N 57%, C 43%", "motion": "shifts CN groups"}, {"frequency_cm-1": 429, "symmetry": "Ag", "relative_intensity": null, "raman_active": true, "kinetic_energy": "N 57%, C 43%", "motion": "shifts CN groups"}, {"frequency_cm-1": 434, "symmetry": "Bu (⊥ b)", "relative_intensity": 9, "raman_active": false, "kinetic_energy": "C 54%, N 34%", "motion": "shifts CN groups"}, {"frequency_cm-1": 434, "symmetry": "Au (∥ b)", "relative_intensity": 12, "raman_active": false, "kinetic_energy": "C 54%, N 34%", "motion": "shifts CN groups"}, {"frequency_cm-1": 434, "symmetry": "Bu (⊥ b)", "relative_intensity": 11, "raman_active": false, "kinetic_energy": "C 53%, N 35%", "motion": "shifts CN groups"}, {"frequency_cm-1": 435, "symmetry": "Au (∥ b)", "relative_intensity": 3, "raman_active": false, "kinetic_energy": "C 52%, N 36%", "motion": "shifts CN groups"}, {"frequency_cm-1": 440, "symmetry": "Bu (⊥ b)", "relative_intensity": 9, "raman_active": false, "kinetic_energy": "C 53%, N 33%", "motion": "shifts CN groups"}, {"frequency_cm-1": 441, "symmetry": "Au (∥ b)", "relative_intensity": 2, "raman_active": false, "kinetic_energy": "C 53%, N 34%", "motion": "shifts CN groups"}, {"frequency_cm-1": 465, "symmetry": "Au (∥ b)", "relative_intensity": 0, "raman_active": false, "kinetic_energy": "C 87%", "motion": "turns CN groups"}, {"frequency_cm-1": 465, "symmetry": "Bu (⊥ b)", "relative_intensity": 0, "raman_active": false, "kinetic_energy": "C 87%", "motion": "turns CN groups"}, {"frequency_cm-1": 466, "symmetry": "Au (∥ b)", "relative_intensity": 0, "raman_active": false, "kinetic_energy": "C 87%", "motion": "turns CN groups"}, {"frequency_cm-1": 467, "symmetry": "Bu (⊥ b)", "relative_intensity": 0, "raman_active": false, "kinetic_energy": "C 86%", "motion": "turns CN groups"}, {"frequency_cm-1": 474, "symmetry": "Au (∥ b)", "relative_intensity": 0, "raman_active": false, "kinetic_energy": "C 88%", "motion": "turns CN groups"}, {"frequency_cm-1": 475, "symmetry": "Bu (⊥ b)", "relative_intensity": 0, "raman_active": false, "kinetic_energy": "C 87%", "motion": "turns CN groups"}, {"frequency_cm-1": 506, "symmetry": "Ag", "relative_intensity": null, "raman_active": true, "kinetic_energy": "C 90%", "motion": "turns CN groups"}, {"frequency_cm-1": 507, "symmetry": "Bg", "relative_intensity": null, "raman_active": true, "kinetic_energy": "C 90%", "motion": "turns CN groups"}, {"frequency_cm-1": 513, "symmetry": "Ag", "relative_intensity": null, "raman_active": true, "kinetic_energy": "C 90%", "motion": "turns CN groups"}, {"frequency_cm-1": 513, "symmetry": "Bg", "relative_intensity": null, "raman_active": true, "kinetic_energy": "C 90%", "motion": "turns CN groups"}, {"frequency_cm-1": 516, "symmetry": "Ag", "relative_intensity": null, "raman_active": true, "kinetic_energy": "C 91%", "motion": "turns CN groups"}, {"frequency_cm-1": 516, "symmetry": "Bg", "relative_intensity": null, "raman_active": true, "kinetic_energy": "C 91%", "motion": "turns CN groups"}, {"frequency_cm-1": 587, "symmetry": "Au (∥ b)", "relative_intensity": 6, "raman_active": false, "kinetic_energy": "C 50%, Co 41%"}, {"frequency_cm-1": 587, "symmetry": "Bu (⊥ b)", "relative_intensity": 6, "raman_active": false, "kinetic_energy": "C 49%, Co 41%"}, {"frequency_cm-1": 588, "symmetry": "Bu (⊥ b)", "relative_intensity": 8, "raman_active": false, "kinetic_energy": "C 50%, Co 41%"}, {"frequency_cm-1": 590, "symmetry": "Au (∥ b)", "relative_intensity": 0, "raman_active": false, "kinetic_energy": "C 50%, Co 41%"}, {"frequency_cm-1": 593, "symmetry": "Au (∥ b)", "relative_intensity": 3, "raman_active": false, "kinetic_energy": "C 51%, Co 40%"}, {"frequency_cm-1": 593, "symmetry": "Bu (⊥ b)", "relative_intensity": 5, "raman_active": false, "kinetic_energy": "C 51%, Co 40%"}, {"frequency_cm-1": 2176, "symmetry": "Bu (⊥ b)", "relative_intensity": 100, "raman_active": false, "kinetic_energy": "C 56%, N 44%", "motion": "stretches C–N"}, {"frequency_cm-1": 2176, "symmetry": "Au (∥ b)", "relative_intensity": 45, "raman_active": false, "kinetic_energy": "C 56%, N 44%", "motion": "stretches C–N"}, {"frequency_cm-1": 2176, "symmetry": "Bu (⊥ b)", "relative_intensity": 100, "raman_active": false, "kinetic_energy": "C 56%, N 44%", "motion": "stretches C–N"}, {"frequency_cm-1": 2178, "symmetry": "Au (∥ b)", "relative_intensity": 47, "raman_active": false, "kinetic_energy": "C 56%, N 44%", "motion": "stretches C–N"}, {"frequency_cm-1": 2178, "symmetry": "Bu (⊥ b)", "relative_intensity": 9, "raman_active": false, "kinetic_energy": "C 56%, N 44%", "motion": "stretches C–N"}, {"frequency_cm-1": 2180, "symmetry": "Au (∥ b)", "relative_intensity": 11, "raman_active": false, "kinetic_energy": "C 56%, N 44%", "motion": "stretches C–N"}, {"frequency_cm-1": 2187, "symmetry": "Ag", "relative_intensity": null, "raman_active": true, "kinetic_energy": "C 57%, N 43%", "motion": "stretches C–N"}, {"frequency_cm-1": 2188, "symmetry": "Ag", "relative_intensity": null, "raman_active": true, "kinetic_energy": "C 57%, N 43%", "motion": "stretches C–N"}, {"frequency_cm-1": 2189, "symmetry": "Bg", "relative_intensity": null, "raman_active": true, "kinetic_energy": "C 57%, N 43%", "motion": "stretches C–N"}, {"frequency_cm-1": 2191, "symmetry": "Bg", "relative_intensity": null, "raman_active": true, "kinetic_energy": "C 57%, N 43%", "motion": "stretches C–N"}, {"frequency_cm-1": 2213, "symmetry": "Ag", "relative_intensity": null, "raman_active": true, "kinetic_energy": "C 57%, N 43%", "motion": "stretches C–N"}, {"frequency_cm-1": 2213, "symmetry": "Bg", "relative_intensity": null, "raman_active": true, "kinetic_energy": "C 57%, N 43%", "motion": "stretches C–N"}]}, "structure": {"cell": {"a": 6.997, "b": 7.516, "c": 12.257, "beta": 123.5}, "sites": [["K", "4e", 0.2159, 0.0819, 0.7454], ["Na", "2a", 0, 0, 0], ["Co", "2d", 0.5, 0, 0.5], ["C", "4e", 0.2429, 0.1314, 0.4616], ["C", "4e", 0.324, 0.7084, 0.9511], ["C", "4e", 0.4161, 0.0282, 0.3273], ["N", "4e", 0.0803, 0.2115, 0.4351], ["N", "4e", 0.2094, 0.6653, 0.4193], ["N", "4e", 0.3616, 0.0488, 0.2198]], "relaxed_in": "r²SCAN", "starting_structure": "a measured one from the Crystallography Open Database"}, "ground_state": {"method": "r²SCAN", "program": "dft", "energy_above_hull_meV_per_atom": 61, "magnetic_order": "none"}, "notes_on_the_results": {"notes": ["The second strongest line, at 2176 cm⁻¹, is 100% as strong as the strongest, so a small error could make them change places.", "The Born charges, as means over directions and each element's atoms, are 1.16 for K, 1.27 for Na, −0.89 for Co, 0.43 for C and −0.88 for N. A line's dipole needn't follow from the mean Born charges, since their principal values run from 0.19 to 0.88 for C and from −1.44 to −0.59 for N."]}, "run_times": {"this_property": ["r²SCAN DFPT Γ-point phonons, permittivity and Born charges with their ground state (32 atoms, 24 k-points, further k-points of its own for the field's response): 2.9 min on 16 vCPUs (Intel Xeon)."]}}